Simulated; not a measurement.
{"formula": "AgAl2Te3I", "space_group": "Cm", "property": "orbital make-up of the electronic states", "method": {"name": "r²SCAN+rVV10, with Löwdin's projections of the states", "program": "our DFT code", "known_error": "In our tests on 61 crystals, our DFT code and VASP agreed within 0.05 eV on a centre and 1 point on a share nine times in ten, but another choice of orbitals often changes a share by 10 to 60% of itself, and typically moves a centre by 0.1 eV, or by 0.3 for an early metal's d and 0.7 for a metal's p."}, "notes": ["Our DFT code projects the states on free atoms' orbitals, made orthogonal by Löwdin's method, and our own script averages over energy, so counts and shares are approximate.", "A shell's centre is the mean energy of the middle 80% of its filled states, over all its element's atoms, and its marks are the means around their 10% and 90% points. Its count includes its share of the bonds, so a formally empty shell has one too.", "Energies are from the valence-band top, and states are counted down to −12 eV, or −17 for Al 3p, Te 5s, Te 5p and I 5p. A shell may have gaps between its marks, so its centre is a mean and needn't be a level. Weight in a distant band can pull a mark far out, and the centre too.", "The shares of the highest filled and the lowest empty state are means over any states that are degenerate with them. Those within 0.3 eV can differ, since a flatter band nearby can outweigh that state.", "These states are calculated without spin–orbit coupling, which would split I 5p and Te 5p.", "The remaining notes are on the crystal's structure and ground state.", "r²SCAN+rVV10 puts Cu's and Ag's filled d levels too high, so such a compound's gap is typically 0.6 to 1.1 eV too narrow, and can close."], "caution": "Some of these results are doubtful; see the notes after them.", "values": {"filled_shells": {"Ag 4d": {"electrons_per_atom": 9.9, "centre_eV": -3.84, "lower_mark_eV": -4.5, "upper_mark_eV": -2.1}, "Al 3p": {"electrons_per_atom": 1.8, "centre_eV": null, "lower_mark_eV": null, "upper_mark_eV": -2.0}, "Te 5s": {"electrons_per_atom": 1.7, "centre_eV": -11.45, "lower_mark_eV": -12.1, "upper_mark_eV": -7.5}, "Te 5p": {"electrons_per_atom": 4.5, "centre_eV": -2.84, "lower_mark_eV": -5.4, "upper_mark_eV": -0.9}, "I 5p": {"electrons_per_atom": 5.3, "centre_eV": -3.02, "lower_mark_eV": -5.0, "upper_mark_eV": -1.5}}, "shares_within_0.3_eV_of_the_valence_band_top_percent": {"Te 5p": 79, "Ag 4d": 14, "I 5p": 2, "Al 3p": 2, "the rest": 2}, "shares_within_0.3_eV_of_the_conduction_band_bottom_percent": {"Al 3p": 24, "Te 5p": 20, "Te 5s": 8, "I 5p": 4, "the rest": 44}, "shares_of_the_highest_filled_state_percent": {"Te 5p": 81, "Ag 4d": 14, "I 5p": 2, "Al 3p": 1, "the rest": 2}, "shares_of_the_lowest_empty_state_percent": {"Te 5p": 22, "Al 3p": 19, "Te 5s": 8, "I 5p": 3, "the rest": 47}}, "structure": {"cell": {"a": 14.159, "b": 4.21, "c": 7.809, "beta": 99.29}, "sites": [["Ag", "2a", 0, 0, 0], ["Al", "2a", 0.2477, 0, 0.7197], ["Al", "2a", 0.495, 0, 0.4821], ["Te", "2a", 0.4338, 0, 0.7803], ["Te", "2a", 0.6857, 0, 0.5231], ["Te", "2a", 0.9289, 0, 0.3031], ["I", "2a", 0.2035, 0, 0.0241]], "relaxed_in": "r²SCAN+rVV10", "starting_structure": "a calculated one, made by putting other elements into a structure from the Materials Project or the Crystallography Open Database and relaxing it with the learned potential PET-OMat"}, "ground_state": {"method": "r²SCAN+rVV10", "program": "our DFT code", "energy_above_hull_meV_per_atom": 22, "magnetic_order": "none"}, "notes_on_the_results": {"notes": ["Part of Al 3p lies far down, among the s bands, which pull its lower mark down to −11.9 eV, and can pull its centre too, which comes out at −5.30 eV, so neither is given as a value.", "The rest of the states lies in shells that aren't named, such as most elements' outer s, or in no orbital, as between the atoms. At the conduction-band bottom it is so large that the named shells are a poor description. Most metals' empty p shells aren't projected on, so their neighbours' counts and shares take in part of that weight."]}, "run_times": {"this_property": ["Our DFT code, r²SCAN+rVV10 single point with density of states (7 atoms, 144 k-points, 1,568-point k-mesh for the density of states): 80 s on 16 vCPUs (Intel Xeon)."]}}